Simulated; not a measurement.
{"formula": "YbTl", "space_group": "Pm-3m", "property": "vacancy", "of": {"defect": "Tl vacancy", "charge": 0}, "method": {"name": "r²SCAN supercell, relaxed in a fixed cell", "program": "dft", "known_error": "In 25 pure metals the vacancy's energy was 0.3 eV from the measured one on average and up to 1.1 eV off; no alloy or metallic compound was checked, and of magnetic compounds only two oxides, whose O vacancies were 0.3 and 0.9 eV too high."}, "notes": ["It is in a supercell of 54 atoms that repeats every 11.4 Å.", "Without a U, a semilocal functional misjudges the 4f shell of Yb. So a vacancy that changes the number of 4f electrons may be 1 eV or more off, and in an oxide one that adds to them is probably too cheap.", "In the compound the chemical potential of Tl is at most its element's, and wherever it is lower, the vacancy costs less by as much.", "The values leave out spin–orbit coupling.", "The remaining notes are on the crystal's structure and ground state.", "r²SCAN binds trivalent Yb too weakly, by about 0.6 eV for each Yb atom beyond its usual error, and divalent YbCl₂ by 0.4, in our tests against measurement. It also puts Yb's filled 4f levels too high, which narrows the gap of a compound of divalent Yb or closes it."], "caution": "The crystal's structure or ground state is in some doubt; see the notes after the results.", "values": {"formation_energy_with_its_atom_put_in_its_element_eV": 1.44, "the_same_with_no_atom_moved_eV": 1.45, "element_as": "hcp Tl (space group P6_3/mmc)", "change_of_net_moment_muB": 0.0}, "structure": {"cell": {"a": 3.8}, "sites": [["Yb", "1a", 0, 0, 0], ["Tl", "1b", 0.5, 0.5, 0.5]], "relaxed_in": "r²SCAN", "starting_structure": "a measured one from the Crystallography Open Database"}, "ground_state": {"method": "r²SCAN", "program": "dft", "energy_above_hull_meV_per_atom": 0, "magnetic_order": "none"}, "notes_on_the_results": {"notes": ["Relaxing moves the nearest atoms: 8 Yb by 0.01 Å outwards; 6 Tl by 0.05 Å inwards.", "A learned potential (PET-OMat) gave DFT its first guess, and found no other low minimum by pushing the atoms around this vacancy.", "The remaining notes are on the crystal's structure and ground state.", "Spin–orbit coupling takes the ground state's density of states at the Fermi level from 0.71 to 1.44 per eV per atom. So large a change may come from a sharp peak, and is then unreliable."]}, "run_times": {"this_property": ["The learned potential PET-OMat, relaxations of a supercell with a vacancy (53 atoms, 1 defect position): 28 s on 16 vCPUs (Intel Xeon).", "r²SCAN relaxation in a fixed cell, 2 runs (3×3×3 k-mesh): 25 s (53 atoms, 4 steps) and 27 s (54 atoms, 3 steps) on 16 vCPUs (AMD EPYC).", "r²SCAN single point, 4 runs (53 atoms): from 19 s (3×3×3 k-mesh) to 41 s (5×5×5 k-mesh) on 16 vCPUs (AMD EPYC), summing to 2.2 min.", "r²SCAN single point, 2 runs (2 atoms): 5 s (9×9×9 k-mesh) and 6 s (15×15×15 k-mesh) on 4 vCPUs (Intel Xeon).", "Together these used 58 vCPU-minutes.", "Its runs, timed or not, include those on the perfect crystal, but not any shared ones behind its element's energy."]}}